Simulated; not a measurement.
{"title": "InF₃ leaving (*F)₂(*O)(*OH)₂InF, on bare amorphous InGaZnO₄ (after 3 HF)", "sort": "desorption of a product", "process": "chemical etching, by neutral molecules or atoms in a vacuum, with no ions, light or solvent", "equation": "(*F)₂(*O)(*OH)₂InF → the surface without it + InF₃(g)", "notation": "A star marks an atom that is bound to the rest of the solid, a dot a dangling bond, and (g) one molecule or atom in the gas.", "surface": "bare amorphous InGaZnO₄. The surface had already been through *In + *O + HF(g) → *In–F + *O–H. Then came *InF + *O + HF(g) → *InF–F + *O–H. Then came *InF₂ + *O + HF(g) → *InF₂–F + *O–H. Each earlier step gave the lowest such product that a search found, whatever its barrier. A freer search of one of those steps ended with another bond broken, and the search for this step didn't start from that form, whatever its energy.", "series": [{"series": "A surface atom desorbs with its end groups (the earlier steps: 3 × HF on one cation; what leaves with it: F₃)", "what_changes": "the surface and its site", "here": "bare amorphous InGaZnO₄; In"}, {"series": "A surface atom desorbs with its end groups (the surface: bare amorphous InGaZnO₄; the earlier steps: 3 × HX on one In; what leaves with it: X₃; the atom: In)", "what_changes": "the halogen X", "here": "F"}], "method": {"slab": "The slab was cut from a glass that the learned potential PET-MAD-S 1.6 quenched from the melt, and that r²SCAN+rVV10 relaxed to zero stress. Its lower part is held, and carries three split water molecules. That potential placed the water, and annealed the slab, and r²SCAN+rVV10 then chose among several forms. For this record DFT relaxed all but the 49 held atoms of the slab's 99 (Ga₁₂In₁₂Zn₁₂H₉O₅₁F₃), in a periodic cell of 10.83 by 10.76 Å at 88° (1.16 nm²) that is 27.5 Å high. The cell's sides and the held atoms' places were set beforehand, with our DFT code, another plane-wave PAW code.", "dft": "Plane-wave PAW DFT in VASP 6.6.1, with a cutoff of 500 eV, the Γ point alone, Gaussian smearing of 0.01 eV and a dipole correction. Each gas is one molecule in a box, at the same cutoff. The PAW datasets are VASP's F_GW_new, Ga_d, H_GW, In_d, O_GW_new and Zn_GW, whose projectors are applied in real space on slabs. Structures were converged on r²SCAN+rVV10's own forces, to 0.03 eV/Å unless a doubt says otherwise, by our optimiser, in which a learned potential only chooses the next point. Each energy is then a single point from a fresh start, with its total moment held at a whole number. Where a closed shell on a slab had orbitals that polarise easily, or a narrow gap, a start with opposed moments was tried too, and a triplet if that won, if the gap was narrow or, in r²SCAN+rVV10, if one atom had filled and empty levels close together. A molecule with a small gap was tried at other total moments. Other methods began from r²SCAN+rVV10's moments, and on a slab kept an open shell's total. The lowest state is given, and that search can miss a lower one. The values in HSE06-D3(BJ), rev-vdW-DF2 and RPBE are such single points on r²SCAN+rVV10's structures, and not those methods' own minima or saddles. RPBE has no dispersion term, so can put a state that dispersion binds, as it does a large adsorbed molecule, far too high. Short launches in RPBE start each run, seed its spins, and print the charges of r²SCAN+rVV10's orbitals, which they then hold still. Their energies and forces, of which VASP can warn, aren't used. HSE06's exact exchange is on VASP's coarser grid (PRECFOCK = Fast), which by an estimate puts about 1% of such cases off by 0.02 to 0.05 eV, or over 10% of a small value.", "search": "Paths were searched with the potential PET-MAD (PET-MAD-S 1.6, learned from r²SCAN without spin), with D3(BJ) added. From 1 choice of reacting atoms it relaxed 108 poses with the bonds half made, tried to climb from 19 of them to saddles, and drove the bonds from 10 other starts, and found 11 paths, repeats included. 4 of the lowest paths were then tried in DFT. The record gives the lowest, preferring those without side reactions. Each saddle has a negative curvature in DFT, and was followed down on both sides. A lower path, or another reaction altogether, may exist. Beside those counts, a second search from 30 new starts, with another learned potential, offered DFT no further path. The lowest product was also sought by a second search, from new starts.", "zero_point_terms": "They are harmonic, from the vibrations of 20 atoms at and around the reacting bonds, with all the others held. DFT's are from central differences of 0.03 Å, which soften the turning of an X–H, so that a free H₂'s or HF's reads up to about 200i cm⁻¹. "}, "known_errors": ["This sort of step hasn't been checked against measurements. Where 17 saddles from the same search were set against experiments, mostly for small molecules on silicon and metals, r²SCAN+rVV10's energy from the gas was off by 0.38 eV on average (70% of their mean size), and too low in 16. These checks, and any counts of repeated searches, are from calculations in our DFT code, another code. The quickest 26 of 28 steps that were searched afresh in both codes had the same sort of outcome, though in one a search found only a part of the path. Their r²SCAN+rVV10 barriers and other energies differed by a mean 0.018 eV (under 2%), and by at most 0.05 eV but for two reaction energies (0.13 and 0.28 eV), whose searches probably found different products. The other 2 weren't compared.", "In a random 44 steps with a whole barrier, a harder search from another seed moved that by a mean 0.04 eV (3%), and lowered no highest saddle by over 0.05 eV, but in two it found only a barrier 0.3 or 0.5 eV (5 or 48%) higher. Of eight with a partial or stray path, it lowered one by 1.05 eV (75% of those barriers' mean). Of 11 with no barrier, it gave a saddle in one. ", "Energies are electronic ones, extrapolated to no smearing, with no zero-point, thermal or entropy terms and no spin–orbit coupling. They hold for this slab and coverage, and the slab's size wasn't varied for this case.", "A surface that earlier steps prepared may not be in its lowest form. "], "doubts": ["This is one patch of 1.2 nm² of one glass, whose sites differ from each other and from other patches'.", "Some of these results are doubtful; see the notes after them."], "reacting_bonds": {"mechanism_searched": "The reacting In atom and its F₃ are drawn away from every atom that holds them. They may rest on others before they desorb.", "site_and_mechanism": "directly", "bonds_to_break": ["In63–O68", "In63–O76", "In63–O82", "F96–Ga84", "F98–In31"]}, "outcome": "One saddle was found on the path. After that the atoms had to be dragged into the product's bonding, and fell out of it when they were let go, so the path's end is no minimum. The path's end lies 1.83 eV above the saddle, so the whole step needs more than its barrier. The step's largest rise is from the surface before the step to the products apart.", "values": [{"quantity": "barrier, for a part of the step", "definition": "The energy of the saddle less that of the surface before the step.", "eV": {"r²SCAN+rVV10": 0.89, "HSE06-D3(BJ)": 0.81, "rev-vdW-DF2": 0.86, "RPBE": 0.82}, "agreement": "The slab's 3 methods with dispersion span 0.08 eV, or 9% of r²SCAN+rVV10's value.", "zero_point_term_to_add_eV": {"r²SCAN+rVV10": -0.04}}, {"quantity": "largest rise", "definition": "Each method's own largest rise from one state to a later one, between the reactants and the products, among the states that it calculated. In r²SCAN+rVV10 it's from the surface before the step to the products apart.", "eV": {"r²SCAN+rVV10": 4.12, "HSE06-D3(BJ)": 3.76, "rev-vdW-DF2": 3.25, "RPBE": 1.82}, "agreement": "The slab's 3 methods with dispersion span 0.87 eV, or 21% of r²SCAN+rVV10's value.", "zero_point_term_to_add_eV": {"r²SCAN+rVV10": -0.11}}, {"quantity": "reaction energy", "definition": "The energy of the products apart less that of the surface before the step. It's negative where the step releases energy. The surface after is the lowest of 4 relaxed forms.", "eV": {"r²SCAN+rVV10": 4.12, "HSE06-D3(BJ)": 3.76, "rev-vdW-DF2": 3.25, "RPBE": 1.82}, "agreement": "The slab's 3 methods with dispersion agree on the sign, and span 0.87 eV, or 21% of r²SCAN+rVV10's value. RPBE, without dispersion, has the same sign as r²SCAN+rVV10.", "zero_point_term_to_add_eV": {"r²SCAN+rVV10": -0.11}}], "notes": ["Where two minima follow each other on the path, the saddle between them wasn't located. They can differ in conformation or in bonding.", "A separate search over sites and conformers found no product of this equation alone that lies more than 0.05 eV below this path's.", "No rate is given, since the barrier or the vibrations that were calculated don't support one."], "states": {"about": "All of these are r²SCAN+rVV10's, unless a key names another method. An atom's number is its place in the cell, and a bonded neighbour is any atom within about 1.3 times the sum of the covalent radii, which at a saddle can be a mere contact. Energies count from the surface before the step, with any arriving gas far away. An imaginary wavenumber is from DFT's curvature along a direction that the optimiser's model gave, so its size is roughly a lower limit. Stiff vibrations are the harmonic ones above 1300 cm⁻¹, of the atoms around the reacting bonds alone. A slab's gap and edges are those of the whole thin slab at its k-points, surface states and underside included, so they aren't the material's own. Where a molecule has no bound empty level, its LUMO is a state of its box. The dipole is the whole cell's, and is positive where its positive end is on top. Bader's charges are from VASP's smooth valence density, in basins that critic2 found, and in tests lay up to 0.23 e from those of our DFT code (about 6% of Si's, and 10% of H's). ", "in_order": [{"state": "the surface before the step", "is": "a minimum", "energy_eV": 0.0, "lengths_Å": {"In63–O68": 2.11, "In63–O76": 2.16, "In63–O82": 2.11, "F96–Ga84": 1.95, "F98–In31": 2.2}, "stiff_vibrations_per_cm": [2956, 3442, 3762], "bonded_neighbours_Å": {"In31": "O27 2.06, O40 2.11, O53 2.14, O72 2.20, F98 2.20", "In63": "F94 1.98, F98 2.22, F96 2.34, O82 2.11, O68 2.11, O76 2.16", "O68": "Zn75 1.83, In64 2.11, In63 2.11", "O76": "H97 0.97, Ga65 1.86, In63 2.16", "O82": "H95 1.00, Ga84 1.86, In63 2.11", "Ga84": "O82 1.86, O69 1.86, O79 1.99, O72 2.13, F96 1.95", "F96": "Ga84 1.95, In63 2.34", "F98": "In31 2.20, In63 2.22"}, "bader_charges_e": {"In31": 1.97, "In63": 2.06, "O68": -1.25, "O76": -1.25, "O82": -1.27, "Ga84": 1.95, "F96": -0.77, "F98": -0.8}, "gap_eV": {"r²SCAN+rVV10": 1.8, "HSE06-D3(BJ)": 2.92}, "band_edges_from_the_vacuum_eV": {"r²SCAN+rVV10": {"highest_filled": -7.27, "lowest_empty": -5.47}, "HSE06-D3(BJ)": {"highest_filled": -8.1, "lowest_empty": -5.18}}, "dipole_e_Å": -1.33, "angles_deg": {"In63–O76–Ga65": 111}}, {"state": "the path's start", "is": "a minimum", "energy_eV": 0.0, "lengths_Å": {"In63–O68": 2.11, "In63–O76": 2.16, "In63–O82": 2.11, "F96–Ga84": 1.94, "F98–In31": 2.2}}, {"state": "the saddle", "is": "a saddle", "energy_eV": 0.89, "lengths_Å": {"In63–O68": 2.12, "In63–O76": 2.18, "In63–O82": 2.19, "F96–Ga84": 3.37, "F98–In31": 2.21}, "stiff_vibrations_per_cm": [2867, 3614, 3797], "bonded_neighbours_Å": {"In31": "O27 2.06, O40 2.10, O53 2.11, O72 2.27, F98 2.21", "In63": "F96 1.99, F94 2.09, F98 2.29, O68 2.12, O76 2.18, O82 2.19", "O68": "Zn75 1.85, In64 2.07, In63 2.12", "O76": "H97 0.96, Ga65 1.84, In63 2.18", "O82": "H95 1.01, Ga84 1.79, In63 2.19", "Ga84": "O82 1.79, O69 1.84, O79 1.90, O72 1.99", "F96": "In63 1.99", "F98": "Ga65 2.21, In31 2.21, In63 2.29"}, "bader_charges_e": {"In31": 1.96, "In63": 2.07, "O68": -1.24, "O76": -1.28, "O82": -1.29, "Ga84": 1.89, "F96": -0.74, "F98": -0.8}, "gap_eV": {"r²SCAN+rVV10": 1.78, "HSE06-D3(BJ)": 2.93}, "dipole_e_Å": -1.39, "other_bonds_since_the_reactants": "Zn75–F94 formed"}, {"state": "intermediate 1", "is": "a minimum", "energy_eV": 0.6, "lengths_Å": {"In63–O68": 2.07, "In63–O76": 2.17, "In63–O82": 2.24, "F96–Ga84": 4.51, "F98–In31": 2.21}, "other_bonds_since_the_reactants": "Zn75–F94 formed, and Zn75–O80 parted"}, {"state": "the path's end", "is": "no minimum, but the point to which the atoms were dragged", "energy_eV": 2.72, "lengths_Å": {"In63–O68": 2.63, "In63–O76": 3.15, "In63–O82": 3.1, "F96–Ga84": 5.09, "F98–In31": 3.45}, "other_bonds_since_the_reactants": "Zn62–O68 and Zn75–F94 formed, and O72–Zn73 parted"}, {"state": "the surface after the step", "is": "a minimum", "stiff_vibrations_per_cm": [1448, 2418, 3183, 3747], "bonded_neighbours_Å": {"In31": "O27 2.03, O40 2.09, O53 2.09, O72 2.11", "O68": "Zn75 1.83, In64 2.10, Ga51 2.22", "O76": "H97 1.00, Ga65 1.85", "O82": "H95 0.97, Ga84 1.77", "Ga84": "O82 1.77, O69 1.87, O72 1.92, O79 1.92"}, "bader_charges_e": {"In31": 1.91, "O68": -1.23, "O76": -1.29, "O82": -1.24, "Ga84": 1.89}, "gap_eV": {"r²SCAN+rVV10": 1.78, "HSE06-D3(BJ)": 2.9}, "band_edges_from_the_vacuum_eV": {"r²SCAN+rVV10": {"highest_filled": -6.91, "lowest_empty": -5.13}, "HSE06-D3(BJ)": {"highest_filled": -7.72, "lowest_empty": -4.83}}, "dipole_e_Å": -1.06, "other_bonds_since_the_reactants": "Ga51–O68 formed, and O72–Zn73 parted"}, {"state": "the leaving gas", "is": "a molecule of InF₃", "bonded_neighbours_Å": {"In63": "F94 1.93, F98 1.93, F96 1.93", "F96": "In63 1.93", "F98": "In63 1.93"}, "bader_charges_e": {"In63": 2.02, "F96": -0.67, "F98": -0.67}, "homo_lumo_gap_eV": {"r²SCAN+rVV10": 5.46, "HSE06-D3(BJ)": 6.86}}]}, "structures": {"about": "Positions in Å of the reacting groups and the atoms that hold them, with the vacuum along +z. The minima and saddles are r²SCAN+rVV10's. The slab is periodic in its plane, so two bonded atoms may be printed a cell apart.", "the path's start": "O27 2.18 5.18 11.18; In31 2.36 5.48 13.21; O40 3.23 7.37 12.88; Ga51 2.86 1.24 12.78; O53 4.36 4.80 13.58; In63 1.92 2.78 16.57; In64 -0.21 1.97 13.66; Ga65 4.59 3.41 14.70; O68 1.18 1.41 15.14; O69 -0.59 6.93 16.84; O72 1.09 6.07 14.90; Zn75 1.55 -0.39 15.14; O76 3.98 3.40 16.46; O79 -2.03 5.01 15.84; O82 -0.08 3.38 16.86; Ga84 -0.13 5.18 16.40; F94 2.47 1.50 17.97; H95 -0.71 2.74 16.42; F96 1.67 5.04 17.12; H97 4.53 2.88 17.06; F98 2.18 3.79 14.60", "the saddle": "O27 2.18 5.18 11.18; In31 2.43 5.42 13.21; O40 3.21 7.34 12.87; Ga51 2.84 1.21 12.78; O53 4.42 4.82 13.57; In63 2.07 2.59 16.64; In64 -0.20 1.95 13.67; Ga65 4.57 3.40 14.69; O68 1.19 1.42 15.11; O69 -0.62 6.93 16.75; O72 1.18 6.00 15.02; Zn75 1.84 -0.29 15.40; O76 4.15 3.23 16.47; O79 -2.14 5.04 15.79; O82 0.09 3.52 16.55; Ga84 -0.28 5.23 16.13; F94 2.71 0.65 17.08; H95 -0.60 2.85 16.24; F96 2.09 3.91 18.14; H97 4.80 2.74 16.98; F98 2.40 3.80 14.72", "the surface after the step": "O27 2.18 5.18 11.18; In31 2.44 5.43 13.18; O40 3.27 7.33 12.93; Ga51 2.87 1.25 12.88; O53 4.32 4.62 13.61; In64 -0.10 2.03 13.65; Ga65 4.62 3.26 14.79; O68 1.62 1.46 14.71; O69 -0.26 6.79 16.50; O72 1.40 4.85 14.92; Zn75 1.97 10.40 15.02; O76 3.19 3.31 15.96; O79 -1.84 4.89 15.89; O82 0.57 3.90 17.59; Ga84 0.04 4.96 16.27; H95 1.49 3.62 17.47; H97 2.66 2.51 15.70"}, "notes_on_the_results": {"doubts": ["Another proposed path, which might be lower, came to nothing in DFT. It reacted in another way first.", "At the saddle none of the step's own bonds is clearly forming or breaking: each is either well beyond a bond's length or little changed by the unstable mode, in which F96 moves most. So it's either a very loose saddle or that of another motion on the way, such as a group's turning. Values that rest on it are this path's, and a better path may lie lower."]}, "run_times": ["search for the lowest product with the learned potential PET-MAD and D3(BJ), 5 runs (95 to 99 atoms): 274 to 369 s each on 16 vCPUs (AMD EPYC, Intel Xeon).", "r²SCAN+rVV10 relaxation in VASP, with the learned potential PET-MAD choosing the steps, 18 runs (93 to 99 atoms): 774 to 2,429 s each on 32 vCPUs (AMD EPYC, Intel Xeon).", "r²SCAN+rVV10 single point in VASP, after a rough start in RPBE, 23 runs (93 to 99 atoms): 576 to 2,932 s each on 32 vCPUs (AMD EPYC, Intel Xeon).", "r²SCAN+rVV10 relaxation of a molecule in VASP, with the learned potential PET-MAD choosing the steps, 3 runs (2 to 4 atoms): 112 to 222 s each on 8 vCPUs (AMD EPYC, Intel Xeon).", "r²SCAN+rVV10 single point of a molecule in VASP, after a rough start in RPBE, 3 runs (2 to 4 atoms): 94 to 148 s each on 8 vCPUs (AMD EPYC, Intel Xeon).", "relaxations with the learned potential PET-MAD and D3(BJ) (99 atoms): 243 s on 8 vCPUs (AMD EPYC).", "search for the step's paths with the learned potential PET-MAD and D3(BJ) (99 atoms): 3,104 s on 16 vCPUs (Intel Xeon).", "starts for a second search with the learned potential PET-MAD and D3(BJ) (99 atoms): 163 s on 8 vCPUs (AMD EPYC).", "searches for saddles and their ends with a learned potential, and not DFT (99 atoms): 79 s on one shared H100.", "r²SCAN+rVV10 search for saddles and their ends in VASP, with the learned potential PET-MAD choosing the steps (99 atoms): 85,866 s on 32 vCPUs (AMD EPYC).", "first guesses at the step's saddles with the learned potential PET-MAD and D3(BJ) (99 atoms): 165 s on 16 vCPUs (Intel Xeon).", "relaxations with a learned potential, and not DFT (95 atoms): 5 s on one shared H100.", "checks of the proposed structures with the learned potential PET-MAD and D3(BJ) (99 atoms): 40 s on 8 vCPUs (AMD EPYC).", "rev-vdW-DF2 single point of a molecule in VASP, after a rough start in RPBE (4 atoms): 49 s on 8 vCPUs (AMD EPYC).", "RPBE single point of a molecule in VASP, after a rough start in RPBE (4 atoms): 21 s on 8 vCPUs (AMD EPYC).", "HSE06-D3(BJ) single point of a molecule in VASP, after a rough start in RPBE (4 atoms): 42 s on 8 vCPUs (AMD EPYC).", "rev-vdW-DF2 single point in VASP, after a rough start in RPBE, 3 runs (95 to 99 atoms): 738 to 1,537 s each on 16 vCPUs (Intel Xeon).", "RPBE single point in VASP, after a rough start in RPBE, 3 runs (95 to 99 atoms): 370 to 708 s each on 16 vCPUs (Intel Xeon).", "HSE06-D3(BJ) single point in VASP, after a rough start in RPBE, 3 runs (95 to 99 atoms): 900 to 3,289 s each on 32 vCPUs (AMD EPYC, Intel Xeon).", "r²SCAN+rVV10 force constants by finite differences in VASP, 3 runs (95 to 99 atoms): 13,789 to 28,536 s each on 32 vCPUs (AMD EPYC, Intel Xeon).", "r²SCAN+rVV10 force constants by finite differences in VASP (4 atoms): 663 s on 8 vCPUs (AMD EPYC)."]}